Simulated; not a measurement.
{"formula": "PbVO2(SeO3)F", "space_group": "Pbca", "property": "relaxed structure and ground state", "method": {"name": "r²SCAN+rVV10", "program": "dft", "spin_orbit_shift_from": {"band gap": "r²SCAN+rVV10+SOC", "formation energy": "r²SCAN+rVV10+SOC"}, "in_general": "The crystal is relaxed with density functional theory in a plane-wave PAW code, using r²SCAN+rVV10, with spin. That is r²SCAN, a meta-GGA functional, with the nonlocal rVV10 term for dispersion forces. DFT starts from a learned potential's guess (PET-MAD or PET-OMat) where that lies near the starting structure, and from the starting structure too where the guess goes far. A few collinear magnetic orders are tried wherever a moment survives, and the relaxation keeps the starting symmetry unless such an order lowers it. All this is at 0 K, for perfectly ordered crystals, without zero-point energy, spin–orbit coupling or a Hubbard U."}, "structure": {"cell": {"a": 8.086, "b": 12.87, "c": 9.758}, "sites": [["Pb", "8c", 0.144, 0.1768, 0.2379], ["V", "8c", 0.0816, 0.597, 0.9482], ["Se", "8c", 0.1694, 0.5879, 0.5517], ["O", "8c", 0.0448, 0.0171, 0.3724], ["O", "8c", 0.1298, 0.6066, 0.3855], ["O", "8c", 0.1412, 0.1517, 0.5672], ["O", "8c", 0.1754, 0.6679, 0.8351], ["O", "8c", 0.2295, 0.0423, 0.0542], ["F", "8c", 0.0971, 0.7038, 0.0973]], "relaxed_in": "r²SCAN+rVV10", "starting_structure": "a measured one from the Crystallography Open Database", "before_relaxation": {"space_group": "Pbca", "cell": {"a": 8.147, "b": 13.026, "c": 9.812}, "sites": [["Pb", "8c", 0.142, 0.1733, 0.2343], ["V", "8c", 0.0827, 0.5972, 0.9502], ["Se", "8c", 0.1724, 0.5891, 0.55], ["O", "8c", 0.0449, 0.0155, 0.3717], ["O", "8c", 0.1336, 0.6076, 0.3845], ["O", "8c", 0.1411, 0.152, 0.5681], ["O", "8c", 0.1766, 0.6664, 0.8364], ["O", "8c", 0.2279, 0.04, 0.054], ["F", "8c", 0.0977, 0.7014, 0.0997]]}}, "values": {"volume_Å3_per_atom": 14.1, "density_g_per_cm3": 5.7, "formation_energy_eV_per_atom": -1.891, "cohesive_energy_eV_per_atom": 4.77, "band_gap_eV": 2.91, "least_direct_gap_eV": 2.91, "formation_energy_with_spin_orbit_eV_per_atom": -1.849, "band_gap_with_spin_orbit_eV": 2.87, "magnetic_order": "none"}, "measured": ["Measured at an unlisted temperature: a = 8.147 Å, b = 13.026 Å and c = 9.812 Å (Cao et al., Inorganic Chemistry, 2014; COD 4340647). The relaxed volume is 2.5% smaller. In the measured cell, the relaxed fractional coordinates put every atom within 0.06 Å of its measured place."], "notes_on_the_results": {"notes": ["Relaxed PbVO₂(SeO₃)F: space group Pbca, 72 atoms in the primitive cell, 14.10 Å³ per atom, 5.70 g/cm³", "Neighbours: Pb has 6 O at 2.50 to 2.77 Å and 2 F at 2.53 and 2.55 Å [1 more O at 3.23 Å]. V has 5 O (2 at 1.62 to 1.67, 2 at 1.94 to 1.97 and 1 at 2.27 Å, the nearest two 106° apart) and 1 F at 2.01 Å [VO₅F octahedron, uneven bonds, angles 77 to 106°]. Se has 3 O (1 at 1.67, 1 at 1.74 and 1 at 1.75 Å) [SeO₃ trigonal pyramid]. O1 has 2 V at 1.67 and 2.27 Å (98° apart) and 1 Pb at 2.57 Å. O2 has 1 Se at 1.67 Å and 2 Pb at 2.50 and 2.68 Å. O3 and O5 have 1 Se at 1.74 to 1.75 Å, 1 V at 1.94 to 1.97 Å (Se–O–V 123 to 130°) and 1 Pb at 2.59 to 2.77 Å. O4 has 1 V at 1.62 Å and 1 Pb at 2.65 Å (V–O–Pb 158°). F has 1 V at 2.01 Å and 2 Pb at 2.53 and 2.55 Å. The shortest V–V distance is 3.00 Å and Pb–V 3.71 Å.", "Formation energy: −1.891 eV per atom, from fcc Pb (space group Fm-3m), bcc V (space group Im-3m), trigonal Se (space group P3_121), O₂ molecules and F₂ molecules.", "Magnetism: no moments survive from a start with parallel spins.", "Band gap (r²SCAN+rVV10): 2.91 eV, direct, at Γ. The conduction bands are as low at a point near k = (0, 0, 0.33), to within 0.01 eV. Here k is in the reciprocal axes of the conventional cell.", "Band gap in r²SCAN+rVV10, with spin–orbit coupling: 2.87 eV, against 2.91 eV without it. With it the gap is direct, or nearly so.", "In r²SCAN+rVV10 the coupling raises the formation energy by 0.042 eV per atom, to −1.849."]}, "run_times": {"this_calculation": ["The learned potential PET-OMat, first guess at the structure, which DFT may not use (72 atoms): 13 s on 4 vCPUs (Intel Xeon).", "r²SCAN+rVV10 single point, 2 runs (72 atoms): 28 s (8 k-points) and 34 s (12 k-points, spin-polarised) on 16 vCPUs (Intel Xeon).", "r²SCAN+rVV10 relaxation, 2 runs (72 atoms): 57 s (54 k-points, 2 steps) and 77 s (12 k-points, 11 steps) on 16 vCPUs (Intel Xeon).", "r²SCAN+rVV10 single point with band energies, 3 runs (72 atoms, 12 k-points): from 30 s (bands at 7 k-points) to 77 s (bands at 48 k-points) on 16 vCPUs (Intel Xeon), summing to 2.6 min.", "r²SCAN+rVV10+SOC single point with band energies (72 atoms, 8 k-points, bands at 12 k-points): 2.0 min on 16 vCPUs (Intel Xeon).", "Together these used 2.1 vCPU-hours."]}}